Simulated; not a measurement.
{"formula": "Sc2Ru5B4", "space_group": "Pbam", "property": "Bader charges", "method": {"name": "r²SCAN, with Bader's analysis of the density", "program": "our DFT code", "known_error": "In our tests on over 100 crystals, our DFT code's and VASP's mean charges of an element differed by 0.01 e in the median, and by about 0.3 e at most, in perchlorates, where our DFT code's match a calculation with all the electrons."}, "notes": ["Sites are numbered by element in the order of the structure's list, and are given only where an element's atoms differ by 0.05 e or more.", "A Bader charge is not an oxidation state: in a salt it's usually smaller, and in an alloy it also counts how the atoms share the space.", "Our own script averages the atoms' charges, and gives any maximum of the density on a bond between two like atoms of a non-metal or metalloid to those atoms.", "Electrons between the atoms, as in an electride, count as an atom's unless the density has a maximum there."], "values": {"mean_charges_e": {"Sc": 1.57, "Ru": -0.36, "B": -0.34}, "charges_of_unlike_sites_e": {"Ru1": -0.52, "Ru2": -0.52, "Ru3": -0.12, "B1": -0.28, "B2": -0.39}, "mean_basin_volumes_Å3": {"Sc": 9.3, "Ru": 15.3, "B": 8.0}}, "structure": {"cell": {"a": 8.483, "b": 10.012, "c": 2.988}, "sites": [["Sc", "4g", 0.1572, 0.1808, 0], ["Ru", "2b", 0, 0, 0.5], ["Ru", "4h", 0.096, 0.7378, 0.5], ["Ru", "4h", 0.1605, 0.452, 0.5], ["B", "4g", 0.0356, 0.5887, 0], ["B", "4g", 0.1477, 0.8984, 0]], "relaxed_in": "r²SCAN", "starting_structure": "a calculated one from the Materials Project"}, "ground_state": {"method": "r²SCAN", "program": "our DFT code", "energy_above_hull_meV_per_atom": 0, "magnetic_order": "none"}, "run_times": {"this_property": ["Our DFT code, r²SCAN single point with Bader charges (22 atoms, 360 k-points): 28 s on 16 vCPUs (AMD EPYC)."]}}